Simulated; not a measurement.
{"formula": "Na3CeF7", "space_group": "Cm", "property": "relaxed structure and formation energy", "method": {"name": "r²SCAN", "program": "dft", "known_error": "On oxides and halides in our tests, it missed measured formation enthalpies by 0.07 eV per atom and volumes by 1% on average. Its competing phases and elements may have used any of our builds. Put on one zero, their energies agreed within 0.13 meV per atom in nine of ten, but about one magnetic run in fifty ended in another state."}, "notes": ["The hull is built from a list of measured and predicted phases of these elements, in the same method. Most of those were relaxed by a learned potential and then loosely by DFT, which in a few left the potential's cell as it was.", "A label such as Na1 counts that element's sites, in the structure's order.", "The formation energy is relative to bcc Na, fcc Ce and F₂ molecules.", "Our list of phases has no other structure of this formula, so none was compared.", "The gap of a halide in r²SCAN is typically 25 to 35% too narrow, by our tests."], "structure": {"cell": {"a": 8.163, "b": 7.467, "c": 6.902, "beta": 128.79}, "sites": [["Na", "2a", 0, 0, 0], ["Na", "4b", -0.0077, 0.2746, 0.5593], ["Ce", "2a", 0.4547, 0, 0.0035], ["F", "2a", 0.1026, 0, 0.7608], ["F", "2a", 0.3926, 0, 0.2763], ["F", "2a", 0.6548, 0, 0.8825], ["F", "4b", 0.1468, 0.2761, 0.2444], ["F", "4b", 0.3402, 0.2354, 0.7524]], "relaxed_in": "r²SCAN", "before_relaxation": {"source": "a calculated one from the Materials Project", "space_group": "Cm", "cell": {"a": 7.848, "b": 7.659, "c": 6.567, "beta": 125.93}, "sites": [["Na", "2a", 0, 0, 0], ["Na", "4b", 0.0067, 0.2722, 0.5508], ["Ce", "2a", 0.4602, 0, 0.0122], ["F", "2a", 0.1074, 0, 0.741], ["F", "2a", 0.3578, 0, 0.2679], ["F", "2a", 0.6649, 0, 0.881], ["F", "4b", 0.1458, 0.2905, 0.2815], ["F", "4b", 0.3691, 0.2395, 0.7831]]}}, "values": {"formation_energy_eV_per_atom": -3.454, "energy_above_hull_meV_per_atom": 25, "cohesive_energy_eV_per_atom": 4.67, "band_gap_eV": 3.28, "gap_is_direct": true, "least_direct_gap_eV": 3.28, "density_g_per_cm3": 3.46, "volume_Å3_per_atom": 14.9, "magnetic_order": "none", "dimensions_of_bonding": 3, "is_polar": true, "nearest_neighbours_Å": {"Ce–F": 2.18, "Na–F": 2.27}, "neighbours": {"Na1": "7 F at 2.27 to 2.50 Å", "Na2": "7 F (6 at 2.27 to 2.42 and 1 at 3.12 Å)", "Ce": "7 F at 2.18 to 2.25 Å", "F1, F2, F3 and F5": "1 Ce at 2.22 to 2.25 Å and 3 Na at 2.27 to 2.50 Å", "F4": "1 Ce at 2.18 Å and 3 Na (1 at 2.27, 1 at 2.45 and 1 at 3.12 Å)"}, "shortest_distances_of_other_pairs_Å": {"Na–Na": 3.37, "Na–Ce": 3.65}, "lowest_mixture_of_other_formulas": [{"formula": "Na2CeF6", "space_group": "P321", "share_of_atoms": 0.818, "formation_energy_eV_per_atom": -3.597, "structure_is_from": "the Materials Project"}, {"formula": "NaF", "space_group": "Fm-3m", "share_of_atoms": 0.182, "formation_energy_eV_per_atom": -2.951, "structure_is_from": "the Materials Project"}], "energy_above_that_mixture_meV_per_atom": 25}, "notes_on_the_results": {"notes": ["DFT reaches this structure both by itself and after a learned potential has taken the relaxation's first steps. No distortion of lower symmetry was looked for, except any that an order of spins or orbitals brings, so the crystal may be unstable against one.", "Through its 7 F, each Na shares edges with 6 Na and 3 Ce, and corners with 2 Na and 1 Ce. Through its 7 F, Ce shares edges with 9 Na, and corners with 3 Na.", "No moments survive from a start with parallel spins.", "The band gap is direct, at the zone-boundary point k = (0, 0, 0.5). The conduction bands are as low at the zone-boundary point k = (1, 0, −0.5), to within 0.01 eV. Here k is in the reciprocal axes of the conventional cell."]}, "run_times": {"relaxation_and_ground_state": ["r²SCAN single point, 3 runs (11 atoms): from 31 s (245 k-points) to 37 s (60 k-points, spin-polarised) on 4 vCPUs (Intel Xeon), summing to 1.7 min.", "r²SCAN relaxation, 3 runs (11 atoms): from 27 s (36 k-points, 4 steps) to 76 s (60 k-points, 11 steps) on 4 vCPUs (Intel Xeon), summing to 2.9 min.", "r²SCAN single point with band energies (11 atoms, 60 k-points, bands at 126 k-points): 27 s on 16 vCPUs (Intel Xeon).", "r²SCAN single point with band energies, 2 runs (11 atoms, 60 k-points): 16 s (bands at 15 k-points) and 28 s (bands at 65 k-points) on 4 vCPUs (Intel Xeon).", "Together these used 29 vCPU-minutes."]}}